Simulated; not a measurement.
{"formula": "ZrAg", "space_group": "P4/nmm", "property": "relaxed structure and ground state", "method": {"name": "r²SCAN+D4", "program": "dft", "in_general": "The crystal is relaxed with density functional theory in a plane-wave PAW code, using r²SCAN+D4, with spin. That is r²SCAN, a meta-GGA functional, with the D4 correction for dispersion forces. DFT starts from a learned potential's guess (PET-MAD or PET-OMat) where that lies near the starting structure, and from the starting structure too where the guess goes far. A few collinear magnetic orders are tried wherever a moment survives, and the relaxation keeps the starting symmetry unless such an order lowers it. All this is at 0 K, for perfectly ordered crystals, without zero-point energy, spin–orbit coupling or a Hubbard U. D4 adds an attraction between pairs of atoms, whose strength goes by their elements, their numbers of neighbours and their estimated charges, and a term for triples. For many elements the pairs' strength can change abruptly with the number of neighbours, which put steps of up to 40 meV per atom in the energies of their measured crystals as we scaled the cells. Such steps turned up with Be, Na, Mg, K, Ca, Cr, Mn, Fe, Co, Ni, Rb, Sr, Tc, Ru, Pd, In, Sn, Cs, Ba, Eu, Re, Os, Tl and Pb, though seldom with some of them. Smaller ones, of up to about 7 meV per atom, also turned up with some of the other elements, most often Mo and W."}, "structure": {"origin_choice": 2, "cell": {"a": 3.471, "c": 6.592}, "sites": [["Zr", "2c", 0.25, 0.25, 0.1443], ["Ag", "2c", 0.25, 0.25, 0.6128]], "relaxed_in": "r²SCAN+D4", "starting_structure": "a measured one from the Crystallography Open Database", "before_relaxation": {"space_group": "P4/nmm", "origin_choice": 2, "cell": {"a": 3.468, "c": 6.603}, "sites": [["Zr", "2c", 0.25, 0.25, 0.145], ["Ag", "2c", 0.25, 0.25, 0.605]]}}, "values": {"volume_Å3_per_atom": 19.86, "density_g_per_cm3": 8.33, "formation_energy_eV_per_atom": -0.111, "band_gap_eV": 0.0, "magnetic_order": "none"}, "measured": ["Measured at an unlisted temperature: a = 3.468 Å and c = 6.603 Å (Acta Chemica Scandinavica, 1952; COD 1509569). The relaxed volume is the same. In the measured cell, the relaxed fractional coordinates put every atom within 0.06 Å of its measured place."], "notes_on_the_results": {"notes": ["Relaxed ZrAg: space group P4/nmm, 4 atoms in the primitive cell, 19.86 Å³ per atom, 8.33 g/cm³", "Neighbours: Zr has 6 Ag (4 at 2.93, 1 at 3.09 and 1 at 3.50 Å) and 8 Zr (4 at 3.11 and 4 at 3.47 Å). Ag has 4 Ag at 2.87 Å and 6 Zr (4 at 2.93, 1 at 3.09 and 1 at 3.50 Å) [4 more Ag at 3.47 Å].", "Formation energy: −0.111 eV per atom, from ω-Zr (space group P6/mmm; r²SCAN+D4 puts this form 13 meV per atom lower than hcp Zr) and fcc Ag (space group Fm-3m).", "Magnetism: no moments. No lower state came from starting with parallel spins.", "Band gap (r²SCAN+D4): none, so it is a metal. The density of states at the Fermi level, averaged over about 0.1 eV, is 0.54 per eV per atom."]}, "run_times": {"this_calculation": ["r²SCAN+D4 single point, 4 runs (4 atoms): from 4 s (384 k-points, light settings) to 10 s (384 k-points, spin-polarised, light settings) on 4 vCPUs (AMD EPYC), summing to 25 s.", "r²SCAN+D4 relaxation (4 atoms, 486 k-points, 5 steps): 10 s on 4 vCPUs (AMD EPYC).", "r²SCAN+D4 relaxation (4 atoms, 2,700 k-points, 5 steps): 7 s on 16 vCPUs (AMD EPYC).", "r²SCAN+D4 single point with band energies (4 atoms, 512 k-points, bands at 256 k-points): 20 s on 4 vCPUs (AMD EPYC).", "Together these used 5.5 vCPU-minutes."]}}